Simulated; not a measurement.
{"formula": "NiPd2Ga8", "space_group": "C2/m", "property": "relaxed structure and formation energy", "method": {"name": "r²SCAN", "program": "dft", "known_error": "On alloys and other crystals with few anions or none in our tests, it missed measured formation enthalpies by 0.05 eV per atom and volumes by 1.5% on average. Its competing phases and elements may have used any of our builds. Put on one zero, their energies agreed within 0.13 meV per atom in nine of ten, but about one magnetic run in fifty ended in another state."}, "notes": ["A learned potential took the relaxation's first steps, and DFT finished it. No distortion of lower symmetry was looked for, except any that an order of spins or orbitals brings, so the crystal may be unstable against one.", "The hull is built from a list of measured and predicted phases of these elements, in the same method. Most of those were relaxed by a learned potential and then loosely by DFT, which in a few left the potential's cell as it was.", "In our tests the cohesive energies of 22 transition metals missed by 0.4 eV per atom on average, and a compound carries its elements' errors in proportion.", "The states at the Fermi level are averaged over about 0.1 eV.", "A label such as Ga1 counts that element's sites, in the structure's order.", "Our list of phases has no other structure of this formula, so none was compared."], "structure": {"cell": {"a": 17.111, "b": 3.945, "c": 5.459, "beta": 107.93}, "sites": [["Ni", "2a", 0, 0, 0], ["Pd", "4i", 0.333, 0, 0.317], ["Ga", "4i", 0.1024, 0, 0.4003], ["Ga", "4i", 0.1417, 0, 0.9639], ["Ga", "4i", 0.2776, 0, 0.7206], ["Ga", "4i", 0.48, 0, 0.2396]], "relaxed_in": "r²SCAN", "before_relaxation": {"source": "a calculated one from the Alexandria database", "space_group": "C2/m", "cell": {"a": 17.553, "b": 4.014, "c": 5.439, "beta": 107.36}, "sites": [["Ni", "2a", 0, 0, 0], ["Pd", "4i", 0.3299, 0, 0.3088], ["Ga", "4i", 0.1009, 0, 0.4089], ["Ga", "4i", 0.1418, 0, 0.9679], ["Ga", "4i", 0.2773, 0, 0.7186], ["Ga", "4i", 0.4767, 0, 0.2369]]}}, "values": {"formation_energy_eV_per_atom": -0.278, "energy_above_hull_meV_per_atom": 78, "cohesive_energy_eV_per_atom": 3.51, "band_gap_eV": 0.0, "states_at_fermi_level_per_eV_per_atom": 0.26, "unenhanced_sommerfeld_coefficient_mJ_per_K2_per_mol_of_atoms": 0.62, "density_g_per_cm3": 7.86, "volume_Å3_per_atom": 15.94, "magnetic_order": "none", "dimensions_of_bonding": 3, "is_polar": false, "nearest_neighbours_Å": {"Ni–Ga": 2.34, "Pd–Ga": 2.54}, "neighbours": {"Ni": "8 Ga (2 at 2.34, 4 at 2.45 and 2 at 2.49 Å) [cube]", "Pd": "10 Ga (8 at 2.54 to 2.70 and 2 at 3.10 to 3.25 Å)", "Ga1": "1 Ni at 2.34 Å, 2 Pd at 2.54 Å and 7 Ga at 2.67 to 3.06 Å", "Ga2": "1 Ni at 2.49 Å, 3 Pd (2 at 2.61 and 1 at 3.25 Å) and 7 Ga at 2.67 to 3.01 Å", "Ga3": "4 Pd (1 at 2.65, 2 at 2.70 and 1 at 3.10 Å) and 8 Ga at 2.70 to 3.06 Å", "Ga4": "2 Ni at 2.45 Å, 1 Pd at 2.68 Å and 6 Ga at 2.71 to 2.90 Å"}, "shortest_distances_of_other_pairs_Å": {"Ni–Ni": 3.94, "Pd–Pd": 3.94}, "lowest_mixture_of_other_formulas": [{"formula": "Pd3Ga7", "space_group": "Im-3m", "share_of_atoms": 0.606, "formation_energy_eV_per_atom": -0.418, "structure_is_from": "the Materials Project"}, {"formula": "Ni3Ga7", "space_group": "R-3m", "share_of_atoms": 0.303, "formation_energy_eV_per_atom": -0.337, "structure_is_from": "our own calculations"}, {"formula": "Ga", "share_of_atoms": 0.091}], "energy_above_that_mixture_meV_per_atom": 78}, "notes_on_the_results": {"notes": ["The formation energy is relative to ferromagnetic fcc Ni, fcc Pd (ferromagnetic in r²SCAN, unlike the real metal; the moments lower that metal by about 10 meV per Pd atom) and α-Ga.", "No moments survive from a start with parallel spins."]}, "run_times": {"relaxation_and_ground_state": ["The learned potential PET-OMat, first guess at the structure, which DFT may not use (11 atoms): 8 s on 4 vCPUs (Intel Xeon).", "r²SCAN single point, 2 runs (11 atoms): 14 s (225 k-points, light settings) and 17 s (64 k-points, spin-polarised) on 4 vCPUs (Intel Xeon).", "r²SCAN single point, 2 runs (11 atoms): 9 s (225 k-points, spin-polarised, light settings) and 11 s (560 k-points) on 16 vCPUs.", "r²SCAN relaxation (11 atoms, 225 k-points, 7 steps): 15 s on 16 vCPUs (Intel Xeon).", "r²SCAN single point with band energies (11 atoms, 240 k-points, bands at 372 k-points): 15 s on 16 vCPUs (AMD EPYC).", "Together these used 16 vCPU-minutes."]}}